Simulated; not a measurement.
{"formula": "Ga2AsP", "space_group": "P-4m2", "property": "point defect", "of": {"defect": "Mg on Ga's site"}, "method": {"name": "HSE06 supercell at one k-point, with the atoms held where r²SCAN left them after a search in PBEsol, and corrected for its size", "program": "VASP 6.6.1, with our DFT code for the band gap and the permittivities, and pydefect 0.10.1 for the correction", "known_error": "Only two deep acceptors' levels were checked, which were 0.06 and 0.13 eV deeper than measured."}, "notes": ["Charges from +1 to −1 were calculated, in a supercell of 48 atoms whose images lie 10.4 Å apart. There, at one mean-value k-point, away from Γ, VASP relaxed seven defect structures with PBEsol, and then, with r²SCAN, the best at each charge that the defect held. A relaxation stops, often at its first step in the second functional, once it is predicted to gain under 4 meV more in the first or 8 meV in the second, and that gain is counted. One that runs out of steps may have up to 50 meV left. The size correction (after Kumagai and Oba) uses a static permittivity of 12.3.", "Only the nearest neighbours are listed, so longer bonds may be left out.", "The remaining notes are on the crystal's structure and ground state.", "The gap in r²SCAN is typically 20 to 30% too narrow, by our tests."], "caution": "Some of these results are doubtful; see the notes after them.", "values": {"host_band_gap_eV": 1.89, "stable_charges": [0, -1], "transition_levels": [{"charges": "0/-1", "above_valence_band_eV": null, "below_conduction_band_eV": null}]}, "structure": {"cell": {"a": 3.929, "c": 5.559}, "sites": [["Ga", "2g", 0, 0.5, 0.2585], ["As", "1a", 0, 0, 0], ["P", "1c", 0.5, 0.5, 0.5]], "relaxed_in": "r²SCAN", "starting_structure": "an ordered model of a disordered alloy, made by putting other elements into a structure from the Materials Project or the Crystallography Open Database and relaxing it with the learned potential PET-OMat"}, "ground_state": {"method": "r²SCAN", "program": "our DFT code", "energy_above_hull_meV_per_atom": 8, "magnetic_order": "none"}, "notes_on_the_results": {"notes": ["VASP then ran HSE06 on three of the defect's structures and on the perfect cell, with the atoms held. Those are the states that were stable in r²SCAN or might become so, and the hybrid hasn't tested any other charge. The valence-band top is the perfect cell's highest level, moved by r²SCAN's step from its k-point to the true top, and the gap of 1.9 eV is HSE06's by our DFT code.", "A carrier is widely spread in the hybrid. In so small a cell its exchange with itself and the size correction then make its level too deep, so that isn't settled. In our tests such acceptors came out 0.15 to 0.35 eV deeper than measured.", "As the Fermi level rises through the gap, the defect's charge goes from 0 to −1. (0/−1) isn't settled, and came out 0.06 eV above the valence-band top and 1.83 eV below the conduction-band bottom. No positive state was found to be stable in the gap.", "Counting from the valence-band top, the study from r²SCAN's energies, in the same gap, has (0/−1) not settled.", "At a charge of −1, it has 2 P at 2.46 Å and 2 As at 2.51 Å, where Ga had 2 P at 2.38 Å and 2 As at 2.43 Å. At a charge of 0, with one unpaired electron and 65% of the atoms' spin on four As, it has 2 P at 2.46 Å and 2 As at 2.58 Å, where Ga had 2 P at 2.38 Å and 2 As at 2.43 Å.", "At a charge of 0 a carrier has a wide orbital, which in so small a cell gains up to 0.13 eV too much by exchange with itself, so it may be bound that much less.", "Another form of this crystal is 4 meV per atom lower, so this one may be unstable to a distortion that this supercell can't hold."]}, "run_times": {"this_property": ["Our DFT code, r²SCAN single point (4 atoms, 96 k-points): 5 s on 4 vCPUs (AMD EPYC).", "Our DFT code, HSE06 single point with band energies (4 atoms, 108 k-points, bands at 1 k-point): 13 s on 16 vCPUs (AMD EPYC).", "Our DFT code, r²SCAN single point with band energies (4 atoms, 216 k-points, bands at 4 k-points): 7 s on 4 vCPUs (AMD EPYC).", "Our DFT code, r²SCAN DFPT Γ-point phonons, permittivity and Born charges with their ground state (4 atoms, 245 k-points, 1,183-point k-mesh for the density and further k-points of its own for the field's response): 41 s on 4 vCPUs (AMD EPYC).", "pydefect, finite-size charge corrections, 11 runs: 2 to 3 s each on 4 vCPUs (AMD EPYC), summing to 24 s.", "Its runs, timed or not, include those on the perfect crystal, and the semilocal search for the defect's structures."]}}